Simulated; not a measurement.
{"formula": "CuMg2InS4", "space_group": "I-42m", "property": "point defect", "of": {"defect": "N on S's site"}, "method": {"name": "r²SCAN supercell at one k-point, searched from several starting structures in PBEsol, corrected for its size, and set against HSE06's band edges", "program": "VASP 6.6.1, with our DFT code for the band edges and the permittivity, and pydefect 0.10.1 for the correction", "known_error": "Twenty-four acceptors' levels were 0.26 eV from measured ones on average, and mostly too deep, and localised holes were up to 0.8 eV too deep; formation energies were 0.5 eV off for Schottky and Frenkel pairs, nearly all in halides, and a like calculation of neutral oxygen vacancies was 0.8 eV off."}, "notes": ["Charges from +1 to −1 were calculated, in a supercell of 48 atoms whose images lie 10.5 Å apart. There, at one mean-value k-point, away from Γ, VASP relaxed eleven defect structures with PBEsol, and then, with r²SCAN, the best at each charge that the defect held. A relaxation stops, often at its first step in the second functional, once it is predicted to gain under 4 meV more in the first or 8 meV in the second, and that gain is counted. One that runs out of steps may have up to 50 meV left. The size correction (after Kumagai and Oba) uses a static permittivity of 7.9 to 8.0 by axis.", "N₂ is taken as no richer than at 1000 K and 1 bar, and all else is at 0 K.", "The remaining notes are on the crystal's structure and ground state.", "r²SCAN puts Cu's and Ag's filled d levels too high, so such a compound's gap is typically 0.6 to 1.1 eV too narrow, and can close."], "caution": "Some of these results are doubtful; see the notes after them.", "values": {"host_band_gap_eV": 2.4, "stable_charges": [0, -1], "further_charges_may_be_stable": true, "transition_levels": [{"charges": "0/-1", "above_valence_band_eV": 1.01, "below_conduction_band_eV": 1.39, "kind": "hole localised at the defect"}], "formation_energy_with_fermi_level_at_valence_band_top_eV": {"0": 2.73, "-1": 3.74}, "formation_energy_with_fermi_level_in_mid_gap_eV": 2.54, "growth_for_these_energies": {"favours_the_defect": "most", "chemical_potentials_from_elements_at_0_K_eV": {"N": -1.03, "S": -1.16}, "in_equilibrium_with": ["the phases into which the crystal would decompose, in its place", "elemental Cu", "N₂ gas at 1000 K and 1 bar", "solid MgS from the Materials Project", "solid CuInS₂ from the Materials Project", "solid MgIn₂S₄ from the Materials Project"]}, "unpaired_electrons": {"0": 1, "-1": 0}, "capture_of_a_carrier": {"charge_before": 0, "captures": "electron", "zero_phonon_line_eV": 1.39, "relaxation_energy_eV": 0.28, "mean_phonon_energy_meV": 45, "huang_rhys_factor": 6.3, "classical_barrier_to_nonradiative_capture_eV": 1.11, "emission_peak_if_radiative_eV": 1.11, "emission_width_at_300_K_eV": 0.31}}, "structure": {"cell": {"a": 5.609, "c": 11.159}, "sites": [["Cu", "2a", 0, 0, 0], ["Mg", "4d", 0, 0.5, 0.25], ["In", "2b", 0, 0, 0.5], ["S", "8i", 0.2385, 0.2385, 0.1223]], "relaxed_in": "r²SCAN", "starting_structure": "a calculated one, made by putting other elements into a structure from the Materials Project or the Crystallography Open Database and relaxing it with the learned potential PET-OMat"}, "ground_state": {"method": "r²SCAN", "program": "our DFT code", "energy_above_hull_meV_per_atom": 28, "magnetic_order": "none"}, "notes_on_the_results": {"notes": ["Aligned by the mean electrostatic potential, HSE06's valence-band top lies 0.77 eV below r²SCAN's, and its conduction-band bottom 0.09 eV above r²SCAN's, whose gap is 1.54 eV with the supercell's settings. Unless it is said below, a deep level stays put while those edges move, so its depth changes by that edge's shift.", "At the level (0/−1) the hole is localised on a single Cu (one with 1 N and 3 S neighbours). Its energy is taken from the orbital that it empties, in the distorted cell with that orbital filled, since r²SCAN would spread it out, and moves with the valence-band top from r²SCAN to HSE06. It isn't known whether the defect can turn positive, since no starting structure put a second hole into the first one's distortion.", "At a charge of −1, it has 1 Cu at 1.98 Å, 2 Mg at 2.02 Å and 1 In at 2.10 Å, where S had 1 Cu at 2.33 Å, 2 Mg at 2.44 Å and 1 In at 2.48 Å. At a charge of 0 the defect has the localised hole. 74% of its orbital is on one Cu, with 10% on one N nearby. The Cu's bond to N, of 1.98 Å, shortens by 0.07 Å, and its 3 bonds to S, of 2.45 to 2.49 Å, change by between −0.06 and +0.27 Å. The Cu moves 0.21 Å relative to those neighbours.", "These energies put the crystal 28 meV per atom above its competing phases of other formulas, which is within the functional's error, so it is taken as level with them, which narrows the chemical potentials' range or fixes them.", "At a charge of 0 the defect can capture an electron from the conduction-band bottom, which frees 1.39 eV. The atoms then move, by 2.3 amu^½ Å in mass-weighted distance, and give 0.28 eV to phonons, so the emission peaks at 1.11 eV. Of that relaxation, 0.11 eV is the correction for the cell's size, mostly for the ions' polarisation beyond it. The motion and its forces are only those within the cell. By the forces that set off that motion, the phonons' mean energy is 45 meV, and so the Huang–Rhys factor is 6.3. That makes the band 0.26 eV wide at half its height in the cold, and 0.31 eV at 300 K. The two states' parabolas cross 1.1 eV up, which is the classical barrier to capture without light. Any error in HSE06's gap passes into these energies. Stiff modes rule the phonons' mean energy, so the Huang–Rhys factor is a lower bound. In our tests in GaN, this method's emission peaks were 0.15 to 0.9 eV too low.", "With the Fermi level at the valence-band top, the formation energy is 4.12 eV at a charge of +1. By these runs that charge is never stable, and in a larger cell the defect may not keep it.", "Only the nearest neighbours are listed, so longer bonds may be left out. HSE06 often makes so wide a gap too narrow, by a few tenths of an eV or, in the widest, by over 2 eV, so levels may lie further from one edge or both than is given, and one just inside the true gap may be missed. The edges' error also passes into the formation energies of charged states, and of those with a shallow or localised carrier."]}, "run_times": {"this_property": ["Our DFT code, r²SCAN single point (8 atoms, 75 k-points): 8 s on 4 vCPUs (AMD EPYC).", "Our DFT code, HSE06 single point (8 atoms, 75 k-points): 22 s on 16 vCPUs (AMD EPYC).", "Our DFT code, r²SCAN single point with band energies (8 atoms, 5×5×5 k-mesh, bands at 4 k-points): 8 s on 4 vCPUs (AMD EPYC).", "Our DFT code, r²SCAN DFPT Γ-point phonons, permittivity and Born charges with their ground state (8 atoms, 5×5×5 k-mesh, further k-points of its own for the field's response): 29 s on 16 vCPUs (AMD EPYC).", "pydefect, finite-size charge corrections, 15 runs: 2 to 3 s each on 4 vCPUs (Intel Xeon), summing to 36 s.", "Its runs, timed or not, include those on the perfect crystal, and any on an element, but not those behind its hull of competing phases."]}}